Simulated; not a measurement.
{"formula": "C6H14I4N2O2Zn", "space_group": "P-1", "property": "electric field gradients and quadrupole couplings", "method": {"name": "r²SCAN+rVV10", "program": "dft", "known_error": "In our tests on 74 crystals, 83 quadrupole couplings of various elements lay typically 10% from the measured ones, and within 25% four times in five, though small ones can be far off."}, "notes": ["The gradients are for atoms at rest. Vzz is the tensor's principal value of largest size. A coupling is the size of eQVzz/h, for the isotope's tabulated quadrupole moment Q (Stone, IAEA, INDC(NDS)-0833, 2021). A site's number counts its element's sites in the structure's order.", "Spin–orbit coupling is left out, which can move the gradients at and beside I. In our tests it moved some heavy elements' by next to nothing, and Bi's in Bi₂Se₃ by over half.", "Our tests had no ²H, and no ¹⁴N in a molecule. Where water or a CH₃, NH₃ or NH₄ group turns, a measured coupling is an average, and can be far smaller.", "The remaining notes are on the crystal's structure and ground state.", "In a crystal of molecules, the gap in r²SCAN+rVV10 was typically 35 to 45% narrower than by G₀W₀ in our tests.", "With spin–orbit coupling a gap in r²SCAN+rVV10 is usually too narrow, so it needn't be nearer the real one than the gap without."], "caution": "Some of these results are doubtful; see the notes after them.", "structure": {"cell": {"a": 8.35, "b": 8.526, "c": 12.107, "alpha": 92.24, "beta": 102.54, "gamma": 103.09}, "sites": [["N", "2i", 0.1625, 0.3426, -0.0026], ["N", "2i", 0.2222, 0.8068, 0.5679], ["H", "2i", 0.0955, 0.5465, 0.2317], ["H", "2i", 0.105, 0.2705, 0.436], ["H", "2i", 0.0805, 0.3718, 0.9276], ["H", "2i", -0.0754, 0.4198, 0.1861], ["H", "2i", 0.1266, 0.3798, 0.0688], ["H", "2i", 0.1624, 0.8976, 0.5455], ["H", "2i", 0.1461, 0.2184, 0.9941], ["H", "2i", 0.2909, 0.8014, 0.86], ["H", "2i", 0.263, 0.8176, 0.6559], ["H", "2i", 0.3016, 0.5409, 0.4934], ["H", "2i", 0.3253, 0.8234, 0.5316], ["H", "2i", 0.365, 0.6859, 0.7949], ["H", "2i", 0.3428, 0.6189, 0.1188], ["H", "2i", 0.3635, 0.242, 0.8794], ["Zn", "2i", 0.2683, 0.9984, 0.2542], ["C", "2i", 0.0599, 0.3714, 0.464], ["C", "2i", 0.1073, 0.6481, 0.5312], ["C", "2i", 0.1699, 0.5225, 0.4959], ["C", "2i", 0.3372, 0.4234, -0.0012], ["C", "2i", 0.4112, 0.5673, 0.0664], ["C", "2i", 0.4233, 0.3543, 0.9322], ["O", "2i", 0.0175, 0.4932, 0.1622], ["O", "2i", 0.2624, 0.7228, 0.7939], ["I", "2i", 0.0262, 0.0928, 0.6973], ["I", "2i", 0.2379, 0.9453, 0.0336], ["I", "2i", 0.3827, 0.3098, 0.3022], ["I", "2i", 0.4678, 0.8243, 0.3531]], "relaxed_in": "r²SCAN+rVV10", "starting_structure": "a measured one from the Crystallography Open Database"}, "values": {"sites": {"N1": {"Vzz_1e21_V_per_m2": 2.28, "asymmetry": 0.22, "isotope": "14N", "quadrupole_coupling_size_MHz": 1.13, "highest_NQR_line_MHz": 0.908}, "N2": {"Vzz_1e21_V_per_m2": 1.95, "asymmetry": 0.29, "isotope": "14N", "quadrupole_coupling_size_MHz": 0.962, "highest_NQR_line_MHz": 0.791}, "H1": {"Vzz_1e21_V_per_m2": 4.21, "asymmetry": 0.11, "isotope": "2H", "quadrupole_coupling_size_MHz": 0.291, "highest_NQR_line_MHz": 0.226}, "H2": {"Vzz_1e21_V_per_m2": 2.79, "asymmetry": 0.07, "isotope": "2H", "quadrupole_coupling_size_MHz": 0.193, "highest_NQR_line_MHz": 0.148}, "H3": {"Vzz_1e21_V_per_m2": 2.45, "asymmetry": 0.05, "isotope": "2H", "quadrupole_coupling_size_MHz": 0.169, "highest_NQR_line_MHz": 0.129}, "H4": {"Vzz_1e21_V_per_m2": 3.32, "asymmetry": 0.13, "isotope": "2H", "quadrupole_coupling_size_MHz": 0.229, "highest_NQR_line_MHz": 0.18}, "H5": {"Vzz_1e21_V_per_m2": 2.66, "asymmetry": 0.06, "isotope": "2H", "quadrupole_coupling_size_MHz": 0.184, "highest_NQR_line_MHz": 0.141}, "H6": {"Vzz_1e21_V_per_m2": 3.07, "asymmetry": 0.05, "isotope": "2H", "quadrupole_coupling_size_MHz": 0.212, "highest_NQR_line_MHz": 0.162}, "H7": {"Vzz_1e21_V_per_m2": 2.83, "asymmetry": 0.04, "isotope": "2H", "quadrupole_coupling_size_MHz": 0.195, "highest_NQR_line_MHz": 0.148}, "H8": {"Vzz_1e21_V_per_m2": 3.9, "asymmetry": 0.11, "isotope": "2H", "quadrupole_coupling_size_MHz": 0.269, "highest_NQR_line_MHz": 0.209}, "H9": {"Vzz_1e21_V_per_m2": 2.6, "asymmetry": 0.01, "isotope": "2H", "quadrupole_coupling_size_MHz": 0.18, "highest_NQR_line_MHz": 0.135}, "H10": {"Vzz_1e21_V_per_m2": 2.81, "asymmetry": 0.08, "isotope": "2H", "quadrupole_coupling_size_MHz": 0.194, "highest_NQR_line_MHz": 0.149}, "H11": {"Vzz_1e21_V_per_m2": 2.84, "asymmetry": 0.04, "isotope": "2H", "quadrupole_coupling_size_MHz": 0.196, "highest_NQR_line_MHz": 0.149}, "H12": {"Vzz_1e21_V_per_m2": 3.81, "asymmetry": 0.11, "isotope": "2H", "quadrupole_coupling_size_MHz": 0.263, "highest_NQR_line_MHz": 0.205}, "H13": {"Vzz_1e21_V_per_m2": 2.84, "asymmetry": 0.08, "isotope": "2H", "quadrupole_coupling_size_MHz": 0.196, "highest_NQR_line_MHz": 0.151}, "H14": {"Vzz_1e21_V_per_m2": 2.81, "asymmetry": 0.08, "isotope": "2H", "quadrupole_coupling_size_MHz": 0.194, "highest_NQR_line_MHz": 0.149}, "Zn": {"Vzz_1e21_V_per_m2": 1.37, "asymmetry": 0.38, "isotope": "67Zn", "quadrupole_coupling_size_MHz": 4.06, "highest_NQR_line_MHz": 1.18}, "C1": {"Vzz_1e21_V_per_m2": 2.9, "asymmetry": 0.17}, "C2": {"Vzz_1e21_V_per_m2": -3.21, "asymmetry": 0.63}, "C3": {"Vzz_1e21_V_per_m2": 2.93, "asymmetry": 0.21}, "C4": {"Vzz_1e21_V_per_m2": -3.18, "asymmetry": 0.62}, "C5": {"Vzz_1e21_V_per_m2": 2.86, "asymmetry": 0.16}, "C6": {"Vzz_1e21_V_per_m2": 2.88, "asymmetry": 0.21}, "O1": {"Vzz_1e21_V_per_m2": -13.9, "asymmetry": 0.84, "isotope": "17O", "quadrupole_coupling_size_MHz": 8.59, "highest_NQR_line_MHz": 2.33}, "O2": {"Vzz_1e21_V_per_m2": -13.6, "asymmetry": 0.83, "isotope": "17O", "quadrupole_coupling_size_MHz": 8.43, "highest_NQR_line_MHz": 2.29}, "I1": {"Vzz_1e21_V_per_m2": 31.7, "asymmetry": 0.27, "Vzz_axis": "towards a neighbouring Zn", "isotope": "127I", "quadrupole_coupling_size_MHz": 528, "highest_NQR_line_MHz": 156}, "I2": {"Vzz_1e21_V_per_m2": 31.2, "asymmetry": 0.28, "Vzz_axis": "towards a neighbouring Zn", "isotope": "127I", "quadrupole_coupling_size_MHz": 519, "highest_NQR_line_MHz": 153}, "I3": {"Vzz_1e21_V_per_m2": 31.8, "asymmetry": 0.17, "Vzz_axis": "towards a neighbouring Zn", "isotope": "127I", "quadrupole_coupling_size_MHz": 529, "highest_NQR_line_MHz": 158}, "I4": {"Vzz_1e21_V_per_m2": 31.5, "asymmetry": 0.1, "Vzz_axis": "towards a neighbouring Zn", "isotope": "127I", "quadrupole_coupling_size_MHz": 525, "highest_NQR_line_MHz": 157}}}, "ground_state": {"method": "r²SCAN+rVV10", "program": "dft", "energy_above_hull_meV_per_atom": 95, "magnetic_order": "none"}, "notes_on_the_results": {"notes": ["By Löwdin's projections, I1's p orbital along the axis of Vzz holds 1.76 electrons, and the two across it 1.95 each on average; I3's p orbital along the axis of Vzz holds 1.76 electrons, and the two across it 1.93 each on average; I4's p orbital along the axis of Vzz holds 1.76 electrons, and the two across it 1.93 each on average. These counts move charge from anions to cations, so they compare only between sites with like neighbours, and to about 0.03 electron. In our tests an imbalance of under 0.2 electron followed the gradient poorly.", "Where the asymmetry is near 1, Vzz's sign and axis say little.", "The remaining notes are on the crystal's structure and ground state.", "The ground state's band edges weren't searched for again with spin–orbit coupling, so its gap with that may be too wide."]}, "run_times": {"this_property": ["r²SCAN+rVV10 single point with electric field gradients (58 atoms, 60 k-points): 71 s on 16 vCPUs (Intel Xeon).", "r²SCAN+rVV10 single point (58 atoms, 60 k-points): 37 s on 16 vCPUs (AMD EPYC).", "Together these used 29 vCPU-minutes."]}}